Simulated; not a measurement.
{"formula": "Tb4PdGa12", "space_group": "Im-3m", "property": "orbital make-up of the electronic states", "method": {"name": "r²SCAN, with Löwdin's projections of the states", "program": "our DFT code", "known_error": "In our tests on 61 crystals, our DFT code and VASP agreed within 0.05 eV on a centre and 1 point on a share nine times in ten, but another choice of orbitals often changes a share by 10 to 60% of itself, and typically moves a centre by 0.1 eV, or by 0.3 for an early metal's d and 0.7 for a metal's p."}, "notes": ["Our DFT code projects the states on free atoms' orbitals, made orthogonal by Löwdin's method, and our own script averages over energy, so counts and shares are approximate.", "A shell's centre is the mean energy of the middle 80% of its filled states, over all its element's atoms, and its marks are the means around their 10% and 90% points. Its count includes its share of the bonds, so a formally empty shell has one too.", "Energies are from the Fermi level, and states are counted down to −12 eV, or −17 for Tb 5d, Ga 4s and Ga 4p. A shell may have gaps between its marks, so its centre is a mean and needn't be a level. Weight in a distant band can pull a mark far out, and the centre too.", "Densities of states are of both spins, and are converged to about 5%, except beside narrow peaks and in dips. Those at the Fermi level are averaged over about 0.1 eV, so beside a steep edge they take in its tail.", "The rest of the states lies in shells that aren't named, such as most elements' outer s, or in no orbital, as between the atoms. Most metals' empty p shells aren't projected on, so their neighbours' counts and shares take in part of that weight.", "The d shell of Tb is wide enough to take in part of the neighbours' states, so its weight in the filled states and at the Fermi level can be too high.", "The remaining notes are on the crystal's structure and ground state.", "Tb is calculated as trivalent, with its 4f electrons held in the core, so their moment and levels are left out. Its PAW file is pslibrary's, regenerated with an added f projector that was set by agreement with VASP."], "values": {"filled_shells": {"Tb 5d": {"electrons_per_atom": 2.4, "centre_eV": -2.77, "lower_mark_eV": -7.0, "upper_mark_eV": -0.7}, "Pd 4d": {"electrons_per_atom": 9.2, "centre_eV": -3.92, "lower_mark_eV": -5.3, "upper_mark_eV": -2.4}, "Ga 4s": {"electrons_per_atom": 1.1, "centre_eV": -6.41, "lower_mark_eV": -9.8, "upper_mark_eV": -2.3}, "Ga 4p": {"electrons_per_atom": 2.0, "centre_eV": -3.42, "lower_mark_eV": -8.2, "upper_mark_eV": -0.9}}, "states_at_the_fermi_level_per_eV_per_atom": 0.19, "mean_states_per_eV_per_atom_in_ranges_from_the_fermi_level": {"−1.5 to 0 eV": 0.4, "−0.3 to 0 eV": 0.23, "0 to 0.3 eV": 0.26, "0 to 1.5 eV": 0.3}, "shares_at_the_fermi_level_percent": {"Ga 4p": 45, "Tb 5d": 29, "Ga 4s": 19, "Pd 4d": 3, "the rest": 4}, "states_at_the_fermi_level_per_eV_per_atom_of_its_element": {"Tb 5d": 0.23, "Pd 4d": 0.084, "Ga 4s": 0.052, "Ga 4p": 0.12}}, "structure": {"cell": {"a": 8.578}, "sites": [["Tb", "8c", 0.25, 0.25, 0.25], ["Pd", "2a", 0, 0, 0], ["Ga", "12d", 0.25, 0, 0.5], ["Ga", "12e", 0.2975, 0, 0]], "relaxed_in": "r²SCAN", "starting_structure": "a calculated one from the Materials Project"}, "ground_state": {"method": "r²SCAN", "program": "our DFT code", "energy_above_hull_meV_per_atom": 0, "magnetic_order_without_4f_moments": "none"}, "notes_on_the_results": {"notes": ["Within 1.5 eV of the Fermi level the density of states, per eV and atom and averaged over about 0.1 eV, is highest (0.72) at the lower end of that range. Within 1.5 eV of the Fermi level it is lowest (0.17) at −0.05 eV."]}, "run_times": {"this_property": ["Our DFT code, r²SCAN single point with density of states (17 atoms, 6×6×6 k-mesh, 11×11×11 k-mesh for the density of states): 20 s on 16 vCPUs (AMD EPYC)."]}}